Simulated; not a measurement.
{"defect": "interstitial H", "place": "8.1 Å from the electrode's outer plane at interface 1, in the orthorhombic Hf₀.₅Zr₀.₅O₂", "stack": "orthorhombic Hf₀.₅Zr₀.₅O₂ between W(001) electrodes", "series": ["Interstitial H, in a stack of orthorhombic Hf₀.₅Zr₀.₅O₂ between W(001) electrodes, by its depth", "Interstitials in the middle of the oxide, in a stack of orthorhombic Hf₀.₅Zr₀.₅O₂ between W(001) electrodes, by the element", "Interstitial H in the middle of the oxide, for orthorhombic Hf₀.₅Zr₀.₅O₂ between electrodes, by the electrode"], "model": "The clean cell has 258 atoms and an area of 133 Å², with sides of 11.4 and 11.7 Å. It repeats the electrode and the oxide with no vacuum, so it's a shorted capacitor with two interfaces, whose outer planes of metal are 18.3 Å apart. The electrode is 6 atomic planes of bcc W(001). It's strained by +3.0% and −1.2% in the plane, to fit the oxide, which has r²SCAN's lattice. The oxide has its exact formula, with no further oxygen for the electrode. Its interior is polarised across the layers, from interface 2 towards interface 1, and its planes of Hf and Zr alternate. From interface 1 to 2, its planes of 10 cations have 10, 20, 20, 20, 20, 18 and 12 O atoms before, between and after them. At interface 2 the electrode has drawn O outwards, so that the oxide's outer layers there are rebuilt and have O vacancies of their own. The learned potential PET-MAD annealed its faces from 2200 K, with springs that kept the electrode whole and the layers from mixing. r²SCAN took the lowest of 3 such stacks, tried 14 local disturbances on it (none of the last round lowered it by over 0.06 eV), and relaxed its atoms and period. It is one model, and a real interface has many structures.", "method": "Plane-wave PAW DFT, with waves that fade out about a cutoff of 510 eV and end at 561, a shifted 2×2×1 k-mesh and 0.2 eV of Gaussian smearing, extrapolated to none. The meta-GGA r²SCAN and the screened hybrid HSE06 each relaxed all the atoms, and the meta-GGA LAK is a single point on r²SCAN's structures. Each functional's last run had a search for lower electronic states, and a free spin unless a note says otherwise. A hybrid gives the oxide the widest gap of these, and is the least suited to the metal. The learned potential PET-MAD relaxed 26 starts at this site. r²SCAN relaxed 4 of the resulting forms, and then the lowest with its ions moved as for a higher and a lower charge. HSE06 began from r²SCAN's lowest, from any near rival of another charge, and with those moves if a level lay near the Fermi level. Before r²SCAN's lowest form was chosen, another learned potential relaxed 64 distortions of the best so far, which gave no new form to try. The lattice is the clean stack's. Every formation energy includes r²SCAN's step to a 4×4×1 mesh, which is −0.00 eV. The oxide's band edges are its bulk's in the same functional, lined up by the potential at its inner atoms. The cell is neutral, so any charge on the defect comes from the electrodes, whose Fermi level sets it. Every value is for this cell's 7.5 × 10¹³ defects per cm², with no correction to a lone defect. Inside the oxide that density favours smaller charges, lowers a positive defect's levels and raises a negative one's. No value has vibrations or temperature.", "known_errors": "Against 10 measured barriers for electrons, in stacks with stoichiometric interfaces, HSE06 was 1.34 eV off on average (42% of their size), mostly too low. That failed our check, as it did no better between like cases than predicting no change. Against 8 measured barriers for electrons, in stacks with oxidised interfaces, HSE06 was 0.80 eV off on average (25% of their size), mostly too low. That failed our check, as it did no better between like cases than predicting no change. A defect's shift of the barrier had the measured sign in 9 of 9 cases in HSE06, as a median over sites, though 7 of those medians were under 0.1 eV. No formation energy or size of a shift was checked. Where this model's barriers differ from a real gate's, a defect inside the oxide can take another charge there, and its energy differs by about its charge times that. In r²SCAN, doubling the cell's area (at one k-point) lowered the formation energies of charged defects inside the oxide by 0.07 to 0.21 eV in HfO₂ (four cases, averaging 3.5% of their mean size) and by 0.4 to 0.5 eV in SiO₂ (three, 23%). It moved two in amorphous Al₂O₃ by −0.1 and +0.7 eV, the second of which had rebuilt the small cell's glass, and two at an interface by up to 0.06 eV. A harder search, from other random starts, agreed within 0.02 eV in 22 of 23 sampled cases, and lowered one O vacancy in a glass by 1.4 eV (23%). Both used only PET-MAD. Further starts from another learned potential lowered 5 of 50 cases by over 0.1 eV, by a median of 0.4 eV (19%) and up to 4.8, and the method says whether this case had those. No search annealed, so a lower form can still be missed, above all in a glass.", "notes": ["Only places within 3 to 4 Å of one void were tried."], "conventions": "A formation energy exchanges atoms with H₂ molecules. Edges and peaks count from the Fermi level, and the near atoms' places from the defect, with z rising through the oxide from interface 1 to 2. The barrier runs from the Fermi level to the oxide's conduction edge, and HSE06's is for its own relaxed stack. The bands' shift fades towards a far electrode because the two are shorted. A peak is one in the density of Kohn–Sham states on the oxide's atoms near the defect, between −5 and +2.8 eV, and isn't a charge transition level. An orbital of both spins that lay wholly on those atoms would count as two states. The defect's charge state counts from the clean site, and is inferred from the count of electrons, the spin and the electrode's gain of Bader electrons, where those agree. Other charge states are given if they were found within 0.7 eV in r²SCAN, or 0.35 in HSE06. The electrode's gain is a tenth to four fifths of the charge, since the oxide's polarisation offsets part of it, and its outer layer can take part.", "formation_energy_eV": {"HSE06": 0.66, "LAK": 0.8, "r²SCAN": 0.63}, "inferred_charge_state": {"HSE06": "−1", "LAK": "−1", "r²SCAN": "−1"}, "electron_barrier_of_the_clean_interface_eV": {"HSE06": 1.14, "LAK": 0.78, "r²SCAN": 0.76}, "agreement_of_the_functionals": {"formation_energy": "the same sign in all, with a spread of 0.17 eV, or 24% of its mean size"}, "relaxed_structure": {"HSE06": {"bonds_angstrom": {"H259": {"Zr187": 2.01, "Hf149": 2.02}}, "new_bonds_between_host_atoms_angstrom": {"Zr128–O147": 2.16}, "broken_bonds_angstrom": {"O104–Zr128": 2.94}, "largest_move_of_a_host_atom_angstrom": {"within 5 Å": 0.54, "beyond": 0.23}, "near_atoms_angstrom": {"H259": [0.0, 0.0, 0.0], "Zr187": [0.1, -0.25, 1.99], "Hf149": [1.1, 1.66, -0.35], "O147": [-0.76, 1.14, -1.69], "O161": [1.99, 0.04, 0.88], "O178": [0.02, 1.82, 1.38], "O166": [0.23, -2.18, 0.77], "O176": [-1.88, -0.19, 1.36], "O132": [1.79, 0.22, -1.73], "Hf157": [-2.45, 0.69, -0.43], "Hf150": [1.97, -1.62, -0.44], "O135": [0.32, -1.92, -1.84], "O146": [-2.3, -1.22, -1.2], "Zr127": [0.23, -0.21, -3.13], "Hf156": [-1.31, -2.86, -0.51], "O148": [0.13, 3.39, -1.06], "O167": [-2.73, 2.41, 0.79]}}, "r²SCAN": {"bonds_angstrom": {"H259": {"Zr187": 2.0, "Hf149": 2.01}}, "new_bonds_between_host_atoms_angstrom": {"Zr128–O147": 2.16}, "broken_bonds_angstrom": {"O104–Zr128": 2.93}, "largest_move_of_a_host_atom_angstrom": {"within 5 Å": 0.55, "beyond": 0.23}}}, "other_minima_without_the_electronic_search": {"r²SCAN": [{"eV_higher": 0.86, "bonded_to": "one O"}, {"eV_higher": 0.97, "bonded_to": "one Hf and one O"}]}, "electrons": {"HSE06": {"oxide_edges_nearest_the_defect_in_the_clean_stack_eV": {"valence": -4.25, "conduction": 1.32}, "those_edges_as_the_layer_of_defects_shifts_them_eV": {"valence": -4.14, "conduction": 1.43}, "peaks_that_it_adds_in_that_gap": [{"eV": -3.31, "state": "filled", "states_on_the_near_atoms": 1.7, "mostly_on": ["H259", "O161"]}], "bader_electrons_gained_by_the_electrode": -0.23, "bader_charges": {"H259": -0.54, "Zr187": 2.68, "Hf149": 2.71}, "their_changes_from_the_clean_stack": {"Zr187": -0.07, "Hf149": -0.07}, "spin_on_the_near_atoms_muB": 0.0, "shift_of_the_oxide's_bands_eV_by_distance_from_that_interface": {"4 Å": 0.06, "6 Å": 0.09, "10 Å": 0.11, "12 Å": 0.1, "14 Å": 0.08}}, "LAK": {"oxide_edges_nearest_the_defect_in_the_clean_stack_eV": {"valence": -3.58, "conduction": 1.0}, "those_edges_as_the_layer_of_defects_shifts_them_eV": {"valence": -3.48, "conduction": 1.09}, "peaks_that_it_adds_in_that_gap": [{"eV": -2.88, "state": "filled", "states_on_the_near_atoms": 1.7, "mostly_on": ["H259", "O161"]}], "bader_electrons_gained_by_the_electrode": -0.23, "bader_charges": {"H259": -0.57, "Zr187": 2.68, "Hf149": 2.72}, "their_changes_from_the_clean_stack": {"Zr187": -0.06, "Hf149": -0.06}, "spin_on_the_near_atoms_muB": 0.0, "shift_of_the_oxide's_bands_eV_by_distance_from_that_interface": {"4 Å": 0.06, "6 Å": 0.08, "10 Å": 0.1, "12 Å": 0.1, "14 Å": 0.08}}, "r²SCAN": {"oxide_edges_nearest_the_defect_in_the_clean_stack_eV": {"valence": -3.49, "conduction": 0.96}, "those_edges_as_the_layer_of_defects_shifts_them_eV": {"valence": -3.39, "conduction": 1.06}, "peaks_that_it_adds_in_that_gap": [{"eV": -2.75, "state": "filled", "states_on_the_near_atoms": 1.7, "mostly_on": ["H259", "O161"]}], "bader_electrons_gained_by_the_electrode": -0.21, "bader_charges": {"H259": -0.54, "Zr187": 2.63, "Hf149": 2.67}, "their_changes_from_the_clean_stack": {"Zr187": -0.06, "Hf149": -0.07}, "spin_on_the_near_atoms_muB": 0.0, "shift_of_the_oxide's_bands_eV_by_distance_from_that_interface": {"4 Å": 0.06, "6 Å": 0.08, "10 Å": 0.1, "12 Å": 0.1, "14 Å": 0.08}}}, "run_times": ["search of the defect's forms with the learned potential PET-MAD (259 atoms): 365 s on 16 vCPUs (AMD EPYC).", "relaxation with r²SCAN (258 atoms): 137 s on 16 vCPUs (AMD EPYC).", "single point with r²SCAN, 4 runs (258 to 259 atoms): 298 to 1,219 s each on 32 vCPUs (AMD EPYC, Intel Xeon).", "relaxation with r²SCAN, 6 runs (259 atoms): 449 to 1,073 s each on 32 vCPUs (AMD EPYC, Intel Xeon).", "relaxations with a learned potential, and not DFT (259 atoms): 14 s on one shared H100.", "single point with HSE06 (258 atoms): 244 s on one H100.", "relaxation with HSE06, 2 runs (258 to 259 atoms): 38 to 56 s each on one H200.", "single point with HSE06, 2 runs (258 to 259 atoms): 208 to 271 s each on one H200.", "single point with LAK, 2 runs (258 to 259 atoms): 1,555 to 2,353 s each on 32 vCPUs (AMD EPYC, Intel Xeon)."]}